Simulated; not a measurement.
{"formula": "TiC", "space_group": "Fm-3m", "property": "dilute substitutional solute", "of": {"solute": "Nb", "on_the_site_of": "Ti"}, "method": {"name": "r²SCAN supercell, relaxed in a fixed cell and corrected for its strain", "program": "dft", "known_error": "In pure non-magnetic metals, plain r²SCAN missed 22 measured heats of solution by 0.13 eV on average and up to 0.5, 32 changes of volume by 0.6 Å³ and up to 3.8, with transition metals' the worst, and 18 bindings with a vacancy by 0.07 eV and up to 0.2, and all three heats at saturation were 0.3 to 0.7 eV too high; no compound was checked."}, "notes": ["One atom of Nb took the place of one of Ti in a supercell of 72 atoms that repeats every 9.7 Å, and the atoms were relaxed in the fixed cell.", "No site between the atoms was calculated. Each relaxation kept its starting symmetry, so a lower form with less would have been missed. Zero-point motion and the entropy of vibrations are left out."], "values": {"replaces": "Ti", "heat_of_solution_from_its_element_eV": -1.7, "chemical_potential_of_the_replaced_atom_for_that_heat_from_its_element_eV": -1.96, "heat_of_solution_at_saturation_eV": -0.11, "change_of_volume_Å3_per_solute_atom": 2.4, "strongest_binding_with_a_neighbouring_vacancy_that_is_not_rare_at_that_chemical_potential_eV": -0.06, "that_vacancy_is_of": "C"}, "structure": {"cell": {"a": 4.328}, "sites": [["Ti", "4a", 0, 0, 0], ["C", "4b", 0.5, 0.5, 0.5]], "relaxed_in": "r²SCAN", "starting_structure": "a measured one from the Crystallography Open Database"}, "ground_state": {"method": "r²SCAN", "program": "dft", "energy_above_hull_meV_per_atom": 0, "magnetic_order": "none"}, "notes_on_the_results": {"notes": ["Its heat of solution on Ti is −1.70 eV, counted from bcc Nb (space group Im-3m), so dissolving it gives off heat. That is for the growth of the host that favours the solute most, with a chemical potential, counted from the element at 0 K, of −1.96 eV for Ti, in equilibrium with elemental C. At saturation the heat on Ti is −0.11 eV, with chemical potentials, counted from the elements at 0 K, of −0.64 eV for Nb and −1.01 eV for Ti, in equilibrium with solid Ti₅NbC₆ from Alexandria. That heat depends on how stable solid Ti₅NbC₆ really is, for which only a predicted structure was used. With little or no cost even then, it may dissolve far beyond the dilute limit, or form a compound that isn't listed. The other elements' sites weren't calculated, and may be cheaper.", "Relaxing moves the nearest atoms: 6 C by 0.02 Å outwards on average. By the cell's stress and the host's bulk modulus, each atom of Nb would swell the crystal by 2.4 Å³, or 24% of a mean atom's volume. The Nb has next to no moment.", "Its binding energy with a vacancy of C at 2.16 Å is −0.06 eV, so they repel. There the Nb, which is on Ti, moves 0.10 Å away from the empty site. With other neighbours it is 0.20 eV for Ti at 3.06 Å. Each is counted from the solute and the vacancy in cells of their own, with every cell corrected for its strain. A lone vacancy takes 0.71 eV on C and 7.42 eV on Ti, in the growth for which the heat of solution is given. A kind that takes over 0.3 eV more than the cheapest is rare, and its binding doesn't count."]}, "run_times": {"this_property": ["Choice of a supercell: 4 s on 16 vCPUs (Intel Xeon).", "r²SCAN single point, 3 runs (2 atoms, 7,776 k-points): 40 to 48 s each on 4 vCPUs, summing to 2.3 min.", "r²SCAN single point, 12 runs: from 24 s (72 atoms, 3×3×3 k-mesh, spin-polarised) to 6.0 min (71 atoms, 6×6×6 k-mesh) on 16 vCPUs, summing to 25 min.", "r²SCAN relaxation in a fixed cell, 10 runs (3×3×3 k-mesh): from 17 s (72 atoms, 4 steps) to 80 s (71 atoms, 5 steps) on 16 vCPUs (AMD EPYC), summing to 6.8 min.", "Together these used 8.5 vCPU-hours.", "Its runs, timed or not, include those on the perfect crystal, but not any shared ones behind its elements' energies and its competing phases."]}}